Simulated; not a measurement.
{"material": "amorphous SiO₂/largely crystalline HfO₂ with an oxide layer of 75% Th and 25% Al", "family": "dipole layers between amorphous silica and largely crystalline hafnia", "design": {"dopant": "Th", "codopant": "Al", "share": 25}, "added_cations_1e14_per_cm2": {"Al": 1.81, "Th": 5.44}, "method": "Learned potentials made this structure. NEP89 quenched the two films, and PET-MAD relaxed them, and then, with every mass set to 25 u, melted the middle of the stack at 5000 K, held it at 3200 K for 4.5 ps, cooled it to 1400 K in 9 ps and then to 100 K, and relaxed it. r²SCAN at 500 eV (PAW, Γ point, dipole correction) then relaxed it for up to 12 steps, towards 0.12 eV/Å. Atoms tagged 0 stayed where the potentials put them, and those tagged 2 moved as one body. The undoped stacks' and crystalline oxides' values were calculated beforehand in the DFT code, with the same PAW files. A threshold shift is the vacuum step of a blank, which is the same stack with a layer of HfO₂, less this stack's.", "check_against_measurements": "This method missed its check: for six elements, differences between mean shifts were 0.32 V off, where 0.25 was allowed and predicting no change gives 0.44. That supports a large change's direction, and not its size. The other quantities are unchecked. Measured with Al alone, in other stacks: +40 mV for each 10¹⁴/cm² (Suarez-Segovia et al., IEEE Electron Device Letters), and +0.12 V for 0.56 nm of its oxide (Zheng et al., IEEE Transactions on Electron Devices, 2022). No measured shift was compared for Th.", "limits": "There is no silicon channel, gate metal or fixed charge, and the layer was put at the interface by hand. The potentials have no explicit long-range electrostatics. PET-MAD's energies favour large dipoles more than r²SCAN's do, so it probably exaggerates differences between layers. The slab's free faces can set its gap. The melt's height is fixed by an assumed volume for each oxide, which the added thickness mostly repeats.", "note": "This is one small glass. Its step scatters from glass to glass by 0.6 to 1.2 V, depending on the layer, so only the mean of many is a prediction. A state's shares are as the DFT code divides it among the atoms, and another division would give other shares.", "zero_of_the_shifts": "The blank only adds HfO₂ to HfO₂, which should shift nothing, yet its vacuum step lies 0.26 ± 0.05 V from that of the stack with no layer, for an unknown cause. So the zero of these shifts is unsure by about that much, and those from the blank were mostly more negative than the measured ones. This layer's mean shift is negative from the blank and positive from the stack with no layer, so the calculation doesn't show which way it moves a threshold.", "threshold_shift_of_all_cells_V": {"mean": -0.252, "standard_error": 0.064, "cells": 127, "mean_from_the_stack_with_no_layer": 0.019}, "r2SCAN": {"vacuum_step_hafnia_less_silica_eV": -0.921, "slab_gap_eV": 3.999, "highest_filled_state_shares": {"O": 0.94, "Si": 0.0, "Hf": 0.05, "Al": 0.0, "Th": 0.01}, "lowest_empty_state_shares": {"O": 0.42, "Si": 0.0, "Hf": 0.54, "Al": 0.02, "Th": 0.01}, "threshold_shift_V": -0.719, "largest_force_left_eV_per_angstrom": 0.101, "dopants": {"Al": {"effective_coordination_number": 3.92, "oxygen_bond_angstrom": 1.764, "share_of_its_oxygens_on_Si": 0.12, "share_of_its_oxygens_on_Hf": 0.62}, "Th": {"effective_coordination_number": 5.56, "oxygen_bond_angstrom": 2.351, "share_of_its_oxygens_on_Si": 0.42, "share_of_its_oxygens_on_Hf": 0.46}}, "Si_O_Si_bridges": 42, "oxygens_on_one_Si": 12, "O_O_bonds": 0}, "HSE06_on_that_structure": {"vacuum_step_hafnia_less_silica_eV": -1.037, "slab_gap_eV": 5.054}, "structure_from_the_learned_potentials": {"cell_angstrom": [10.5, 10.5, 30.0], "elements": "O O Si O Si O Si O O O O Si O Si O O Si O O O O O O Si O O O O Si O O O Si Si Si O O Si O O Si O Si O O Si Si O O Si O Si Si O Si Si O O O O O O O O O O O Si O O Si Si O O Hf Hf O O O Hf Hf O O O O Hf Hf O Hf O Hf Hf O O O O O O O Hf Hf O O O O O O O O O Hf Hf O O O Hf Hf O O Hf O Hf O O O O Hf O Hf Hf O Hf Hf O O O O O Hf O Hf O O O O O Al O Th O O Th Th Th O O Th O O Th O Al O O O O O", "tags": "00001100111011010101000000110000100001011011001110101111010001100100101011122122111212212221211121221111211112211212122221222111222112221212122111111111111111111111111", "positions_angstrom": [[2.664, 7.051, 7.703], [5.564, 3.476, 8.174], [6.219, 0.589, 7.204], [2.446, 10.055, 9.114], [5.357, 5.318, 14.459], [6.629, 0.585, 10.622], [6.163, 3.412, 6.674], [1.375, 8.033, 5.67], [8.56, 10.09, 12.136], [6.386, 8.658, 11.766], [0.896, 6.976, 14.109], [8.824, 4.387, 7.492], [2.547, 6.07, 17.464], [8.048, 4.353, 11.115], [7.292, 1.156, 8.316], [1.696, 5.56, 11.19], [5.41, 6.345, 6.18], [3.764, 6.974, 10.125], [6.736, 7.254, 5.871], [0.123, 10.202, 10.408], [0.376, 8.959, 7.921], [8.032, 5.595, 8.172], [9.531, 3.603, 8.732], [0.558, 3.048, 8.754], [3.46, 4.846, 8.752], [6.916, 9.828, 6.47], [6.45, 4.574, 15.469], [7.734, 2.969, 10.365], [0.179, 8.973, 6.323], [4.008, 6.889, 5.486], [3.392, 2.081, 8.774], [5.607, 4.732, 5.856], [0.671, 4.319, 11.371], [7.649, 8.38, 6.662], [3.836, 6.4, 8.63], [9.908, 4.815, 6.351], [5.872, 1.86, 6.207], [10.184, 10.299, 11.982], [5.21, 6.528, 7.779], [1.31, 7.91, 10.121], [1.013, 2.219, 13.579], [7.77, 8.082, 8.272], [2.35, 7.021, 10.951], [8.924, 7.474, 10.446], [9.162, 8.438, 6.024], [3.307, 0.58, 8.152], [8.038, 6.799, 9.305], [0.09, 1.209, 12.655], [7.259, 5.706, 10.492], [0.934, 4.253, 6.246], [4.253, 6.084, 15.369], [4.21, 3.451, 9.038], [6.623, 1.942, 9.777], [7.756, 4.362, 12.703], [1.016, 9.308, 9.372], [6.916, 10.195, 11.909], [0.987, 2.714, 5.624], [5.177, 2.756, 10.285], [1.383, 4.032, 7.775], [1.86, 5.415, 5.612], [4.829, 0.07, 7.9], [1.079, 3.166, 10.271], [9.644, 4.788, 11.075], [2.594, 0.757, 6.697], [7.766, 3.491, 6.692], [0.284, 2.433, 15.027], [0.278, 0.039, 5.817], [2.464, 6.873, 6.083], [9.416, 0.854, 18.09], [0.528, 1.597, 8.006], [1.646, 8.254, 13.53], [1.073, 1.298, 6.476], [4.533, 0.255, 15.289], [10.243, 7.016, 20.899], [9.518, 5.219, 20.303], [2.465, 8.669, 24.093], [0.994, 8.672, 22.7], [5.839, 0.377, 18.033], [8.965, 8.68, 22.492], [2.467, 1.667, 24.093], [0.862, 8.718, 20.5], [10.28, 10.406, 20.83], [0.117, 4.931, 15.926], [1.319, 10.42, 24.514], [5.15, 10.354, 20.808], [2.466, 5.165, 24.091], [10.383, 3.418, 22.977], [6.086, 2.816, 18.042], [7.72, 5.17, 24.077], [3.764, 6.918, 24.463], [5.129, 6.919, 22.987], [2.398, 1.93, 20.453], [3.763, 10.418, 24.468], [4.927, 5.279, 18.493], [2.55, 3.89, 20.221], [4.681, 4.157, 13.581], [8.966, 1.669, 22.495], [5.461, 8.391, 16.023], [0.998, 5.168, 22.694], [5.127, 10.419, 22.99], [7.482, 1.345, 17.237], [0.341, 5.317, 18.792], [3.703, 1.582, 19.099], [2.406, 10.021, 20.391], [3.711, 8.673, 22.507], [7.242, 1.882, 15.323], [0.968, 2.007, 19.109], [7.837, 5.088, 19.418], [0.476, 8.302, 18.569], [6.241, 8.67, 22.694], [5.13, 3.418, 22.987], [5.696, 1.574, 19.734], [10.091, 3.382, 20.862], [6.243, 1.667, 22.701], [9.731, 7.898, 16.262], [10.384, 6.919, 22.976], [4.168, 5.026, 20.342], [9.016, 6.922, 24.445], [6.573, 10.417, 24.512], [7.718, 8.67, 24.079], [8.969, 5.171, 22.492], [6.883, 4.608, 17.754], [1.319, 3.419, 24.514], [9.014, 10.422, 24.456], [3.715, 1.666, 22.507], [3.086, 2.537, 16.401], [4.539, 6.854, 17.185], [5.911, 6.501, 13.472], [7.721, 1.668, 24.083], [10.381, 10.422, 22.98], [3.763, 3.415, 24.463], [4.029, 8.696, 20.331], [9.58, 1.586, 20.022], [6.243, 5.17, 22.693], [6.574, 3.423, 24.508], [1.322, 6.916, 24.508], [5.184, 3.381, 20.817], [9.014, 3.421, 24.448], [10.189, 9.647, 17.243], [3.715, 5.165, 22.507], [7.58, 8.027, 16.019], [0.997, 1.67, 22.698], [6.575, 6.921, 24.507], [6.706, 6.61, 17.213], [5.919, 0.308, 13.053], [2.574, 1.849, 13.548], [10.266, 6.519, 15.302], [7.664, 1.646, 19.757], [8.66, 3.691, 14.849], [4.01, 8.527, 18.318], [0.728, 3.695, 12.852], [4.923, 8.751, 13.909], [3.543, 0.179, 17.198], [1.429, 3.654, 17.133], [8.103, 9.816, 16.719], [1.379, 10.38, 16.719], [4.719, 2.091, 14.172], [2.722, 7.747, 12.349], [7.359, 8.591, 14.17], [7.952, 7.114, 12.543], [0.443, 9.128, 12.822], [1.44, 6.687, 18.638], [2.697, 8.976, 14.49], [4.91, 6.924, 20.854], [2.334, 7.28, 20.103], [8.637, 6.209, 14.652], [8.468, 3.43, 17.095]]}, "structure_after_r2SCAN": {"cell_angstrom": [10.5, 10.5, 30.0], "elements": "O O Si O Si O Si O O O O Si O Si O O Si O O O O O O Si O O O O Si O O O Si Si Si O O Si O O Si O Si O O Si Si O O Si O Si Si O Si Si O O O O O O O O O O O Si O O Si Si O O Hf Hf O O O Hf Hf O O O O Hf Hf O Hf O Hf Hf O O O O O O O Hf Hf O O O O O O O O O Hf Hf O O O Hf Hf O O Hf O Hf O O O O Hf O Hf Hf O Hf Hf O O O O O Hf O Hf O O O O O Al O Th O O Th Th Th O O Th O O Th O Al O O O O O", "tags": "00001100111011010101000000110000100001011011001110101111010001100100101011122122111212212221211121221111211112211212122221222111222112221212122111111111111111111111111", "positions_angstrom": [[2.664, 7.051, 7.703], [5.564, 3.476, 8.174], [6.219, 0.589, 7.204], [2.446, 10.055, 9.114], [5.24, 5.37, 14.399], [6.567, 0.599, 10.601], [6.163, 3.412, 6.674], [1.375, 8.033, 5.67], [8.516, 10.148, 12.11], [6.347, 8.695, 11.753], [0.735, 6.987, 14.015], [8.824, 4.387, 7.492], [2.484, 6.127, 17.456], [8.021, 4.37, 11.1], [7.292, 1.156, 8.316], [1.666, 5.574, 11.161], [5.41, 6.345, 6.18], [3.741, 6.986, 10.12], [6.736, 7.254, 5.871], [0.101, 10.234, 10.39], [0.376, 8.959, 7.921], [8.032, 5.595, 8.172], [9.531, 3.603, 8.732], [0.558, 3.048, 8.754], [3.46, 4.846, 8.752], [6.916, 9.828, 6.47], [6.308, 4.564, 15.394], [7.719, 2.981, 10.352], [0.179, 8.973, 6.323], [4.008, 6.889, 5.486], [3.392, 2.081, 8.774], [5.607, 4.732, 5.856], [0.644, 4.335, 11.354], [7.649, 8.38, 6.662], [3.836, 6.4, 8.63], [9.908, 4.815, 6.351], [5.872, 1.86, 6.207], [10.139, 10.349, 11.957], [5.21, 6.528, 7.779], [1.281, 7.925, 10.11], [0.97, 2.256, 13.562], [7.77, 8.082, 8.272], [2.318, 7.033, 10.934], [8.914, 7.474, 10.448], [9.162, 8.438, 6.024], [3.307, 0.58, 8.152], [8.03, 6.8, 9.304], [0.03, 1.264, 12.63], [7.23, 5.717, 10.468], [0.934, 4.253, 6.246], [4.179, 6.178, 15.329], [4.21, 3.451, 9.038], [6.605, 1.956, 9.766], [7.709, 4.368, 12.679], [1.003, 9.329, 9.372], [6.865, 10.233, 11.903], [0.987, 2.714, 5.624], [5.166, 2.783, 10.282], [1.383, 4.032, 7.775], [1.86, 5.415, 5.612], [4.829, 0.07, 7.9], [1.069, 3.17, 10.273], [9.616, 4.798, 11.058], [2.594, 0.757, 6.697], [7.766, 3.491, 6.692], [0.238, 2.472, 15.013], [0.278, 0.039, 5.817], [2.464, 6.873, 6.083], [9.358, 0.89, 18.057], [0.528, 1.597, 8.006], [1.559, 8.256, 13.509], [1.073, 1.298, 6.476], [4.419, 0.27, 15.202], [10.168, 7.076, 20.862], [9.447, 5.278, 20.267], [2.381, 8.734, 24.056], [0.91, 8.737, 22.663], [5.754, 0.433, 18.009], [8.881, 8.746, 22.455], [2.382, 1.732, 24.056], [0.771, 8.783, 20.459], [10.208, 10.484, 20.793], [0.031, 4.971, 15.907], [1.235, 10.486, 24.477], [5.082, 10.408, 20.776], [2.382, 5.23, 24.054], [10.298, 3.484, 22.94], [5.976, 2.866, 18.017], [7.635, 5.236, 24.04], [3.68, 6.983, 24.426], [5.044, 6.985, 22.95], [2.302, 1.964, 20.424], [3.678, 10.484, 24.431], [4.853, 5.329, 18.463], [2.492, 3.924, 20.202], [4.506, 4.24, 13.523], [8.881, 1.735, 22.458], [5.392, 8.457, 16.016], [0.913, 5.233, 22.657], [5.042, 10.485, 22.953], [7.416, 1.382, 17.244], [0.276, 5.365, 18.766], [3.622, 1.62, 19.082], [2.325, 10.085, 20.372], [3.627, 8.739, 22.47], [7.18, 1.922, 15.315], [0.894, 2.09, 19.058], [7.774, 5.127, 19.371], [0.397, 8.36, 18.528], [6.157, 8.736, 22.657], [5.046, 3.484, 22.95], [5.616, 1.646, 19.712], [10.012, 3.442, 20.823], [6.159, 1.733, 22.664], [9.654, 7.945, 16.215], [10.3, 6.985, 22.939], [4.084, 5.085, 20.302], [8.932, 6.988, 24.408], [6.489, 10.483, 24.475], [7.634, 8.736, 24.042], [8.885, 5.237, 22.455], [6.791, 4.646, 17.729], [1.234, 3.485, 24.477], [8.93, 10.488, 24.418], [3.631, 1.732, 22.47], [3.088, 2.55, 16.349], [4.473, 6.907, 17.156], [5.831, 6.545, 13.428], [7.636, 1.734, 24.046], [10.296, 10.488, 22.943], [3.679, 3.48, 24.426], [3.954, 8.757, 20.298], [9.51, 1.649, 19.964], [6.159, 5.236, 22.656], [6.49, 3.488, 24.471], [1.237, 6.982, 24.471], [5.121, 3.458, 20.785], [8.93, 3.486, 24.411], [10.12, 9.695, 17.187], [3.631, 5.231, 22.47], [7.499, 8.082, 16.005], [0.913, 1.736, 22.661], [6.491, 6.987, 24.47], [6.628, 6.635, 17.171], [5.873, 0.355, 13.043], [2.524, 1.885, 13.528], [10.164, 6.546, 15.275], [7.591, 1.708, 19.673], [8.574, 3.705, 14.84], [3.941, 8.578, 18.293], [0.695, 3.738, 12.844], [4.842, 8.805, 13.906], [3.494, 0.229, 17.165], [1.396, 3.701, 17.085], [8.018, 9.868, 16.697], [1.309, 10.434, 16.724], [4.666, 2.188, 14.23], [2.655, 7.761, 12.34], [7.298, 8.629, 14.157], [7.887, 7.147, 12.541], [0.402, 9.189, 12.803], [1.359, 6.744, 18.612], [2.594, 8.931, 14.517], [4.822, 6.989, 20.826], [2.246, 7.35, 20.074], [8.532, 6.214, 14.651], [8.375, 3.458, 17.076]]}, "run_times": ["melt and quench of 2 cells with the learned potential PET-MAD, 64 runs (167 atoms): 3,600 to 5,682 s each on 4 vCPUs (AMD EPYC).", "r²SCAN relaxation, 127 runs (167 atoms): 162 to 1,112 s each on 16 vCPUs (AMD EPYC, Intel Xeon).", "HSE06 single point, 4 runs (167 atoms): 688 to 862 s each on 16 vCPUs (AMD EPYC, Intel Xeon)."]}